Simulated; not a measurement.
{"formula": "CaNb3O6", "space_group": "Immm", "property": "effective masses", "method": {"name": "r²SCAN without spin–orbit coupling or phonons, as the bare bands' conductivity masses, averaged over each edge's carriers at 300 K", "program": "The DFT code and BoltzTraP2 26.3.1", "known_error": "We have no test on magnets, whose masses depend strongly on the functional."}, "notes": ["A carrier's mass is the harmonic mean over directions.", "The distance to the next band is the least at one k-point, among the states within 0.1 eV of the edge.", "The masses are averaged over magnetic domains.", "The moments are held in their order, which a real crystal may have lost at 300 K. Another order, even of nearly the same energy, can halve or double a heavy mass.", "The remaining notes are on the crystal's structure and ground state.", "r²SCAN can choose the wrong magnetic order, or give one to a crystal that really has none."], "caution": "Some of these results are doubtful; see the notes after them.", "values": {"electron_mass_mₑ": 1.7, "electron_masses_by_direction_mₑ": {"along b": 1.2, "along a": 1.8, "along c": 2.6}, "electron_density_of_states_mass_mₑ": 2.5, "effective_density_of_conduction_states_at_300_K_per_cm3": 1e+20, "distance_to_the_next_conduction_band_of_its_spin_eV": 0.04, "hole_mass_mₑ": 1.8, "hole_masses_by_direction_mₑ": {"along b": 0.94, "along a": 1.9, "along c": 8.4}, "hole_density_of_states_mass_mₑ": 4.0, "effective_density_of_valence_states_at_300_K_per_cm3": 2e+20, "distance_to_the_next_valence_band_of_its_spin_eV": 0.0}, "structure": {"cell": {"a": 6.708, "b": 7.074, "c": 10.276}, "sites": [["Ca", "4e", 0.2474, 0, 0], ["Nb", "4f", 0.3071, 0.5, 0], ["Nb", "8l", 0, 0.2242, 0.2767], ["O", "4i", 0, 0, 0.158], ["O", "4j", 0.5, 0, 0.1594], ["O", "16o", 0.2288, 0.3025, 0.1342]], "relaxed_in": "r²SCAN", "starting_structure": "a calculated one from the Open Quantum Materials Database"}, "ground_state": {"method": "r²SCAN", "program": "dft", "energy_above_hull_meV_per_atom": 12, "magnetic_order": "antiferromagnetic"}, "notes_on_the_results": {"notes": ["The gap of these bands, 0.16 eV, is well under HSE06's, 0.47, but HSE06 can overstate the gaps of such compounds, so either may be the nearer.", "The real crystal may be a metal, without these band edges.", "The magnetic cell is twice as large as the crystal's primitive cell. That folds the bands, so the next band can be the same one, brought from another wavevector.", "The remaining notes are on the crystal's structure and ground state.", "In r²SCAN, a gap as narrow as this crystal's is often half the real one, or less."]}, "run_times": {"this_property": ["r²SCAN single point with band energies, 7 runs (40 atoms, 192 k-points, spin-polarised): from 87 s (bands at 71 k-points) to 24 min (bands at 244 k-points) on 16 vCPUs, summing to 43 min.", "BoltzTraP2, band interpolation and Boltzmann transport (40 atoms, 18 bands, 572 irreducible k-points): 17 s on 4 vCPUs (AMD EPYC).", "Together these used 11 vCPU-hours."]}}